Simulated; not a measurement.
{"formula": "Ba2Mg2Sb2O", "space_group": "P6_3/mmc", "property": "band gap", "method": {"name": "HSE06, without phonons or spin–orbit coupling, but for the values that name the coupling", "program": "dft", "known_error": "In our tests on 150 semiconductors to which it gave 1 to 4 eV, HSE06 missed the measured gap by 0.3 eV on average, and was up to about 1 eV too narrow in ionic ones."}, "notes": ["The change that spin–orbit coupling makes to the gap is from HSE06 made self-consistent with it.", "In our tests on 16 gaps under 4 eV, HSE06 with the coupling was 0.2 eV narrower than measured on average, and it can be 1 eV narrower in an ionic crystal."], "structure": {"cell": {"a": 4.773, "c": 20.07}, "sites": [["Ba", "2a", 0, 0, 0], ["Ba", "2b", 0, 0, 0.25], ["Mg", "4f", "1/3", "2/3", 0.1523], ["Sb", "4f", "1/3", "2/3", 0.6116], ["O", "2c", "1/3", "2/3", 0.25]], "relaxed_in": "r²SCAN+rVV10", "starting_structure": "a calculated one from the Open Quantum Materials Database"}, "values": {"band_gap_eV": 1.39, "gap_type": "indirect", "valence_top_at": "Γ", "conduction_bottom_at": "M", "least_direct_gap_eV": 2.01, "least_direct_gap_at": "M", "band_gap_with_spin_orbit_eV": 1.18, "least_direct_gap_with_spin_orbit_eV": 1.95}, "ground_state": {"method": "r²SCAN+rVV10", "program": "dft", "energy_above_hull_meV_per_atom": 78, "band_gap_eV": 1.18, "band_gap_with_spin_orbit_eV": 0.98, "magnetic_order": "none"}, "run_times": {"this_property": ["HSE06 single point with band energies (14 atoms, 72 k-points, bands at 1 k-point): 26 s on 16 vCPUs (AMD EPYC).", "HSE06 single point (14 atoms, 16 k-points): 11 s on 16 vCPUs (AMD EPYC).", "HSE06+SOC single point (14 atoms, 16 k-points): 59 s on 16 vCPUs (AMD EPYC).", "Together these used 26 vCPU-minutes."]}}